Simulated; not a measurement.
{"formula": "CaCuScTe2Se", "space_group": "Cmcm", "property": "large polarons", "method": {"name": "r²SCAN, by Fröhlich's model and Feynman's solution of it, from the band masses, the Born charges and the vibrations at Γ", "program": "dft", "known_error": "In our tests on six simple semiconductors and halides, the electrons' coupling lay within 20% of the value that follows from measurements in five (listed by Devreese, arXiv:cond-mat/0004497) and was half of it in CuCl (whose measured phonon we took from memory), and holes, edges of d or f bands and compounds of Pb, Bi or Po weren't tested."}, "notes": ["Spin–orbit coupling is left out. Where an edge is made of the levels of Te or Se, other than s levels, it can change that carrier's mass severalfold, and the other values change with the mass.", "Masses are in electron masses, at the polar phonons' energy from each band edge, and α is the Fröhlich coupling. The model leaves out short-range forces, which can trap a carrier whatever its α.", "Here k is in the reciprocal vectors of the cell that is given.", "The remaining notes are on the crystal's structure and ground state.", "r²SCAN puts Cu's and Ag's filled d levels too high, so such a compound's gap is typically 0.6 to 1.1 eV too narrow, and can close.", "With spin–orbit coupling a gap in r²SCAN is usually too narrow, so it needn't be nearer the real one than the gap without."], "caution": "Some of these results are doubtful; see the notes after them.", "structure": {"cell": {"a": 4.108, "b": 13.896, "c": 10.37}, "sites": [["Ca", "4c", 0, 0.2659, 0.25], ["Cu", "4c", 0, 0.5212, 0.25], ["Sc", "4a", 0, 0, 0], ["Te", "8f", 0, 0.357, 0.5606], ["Se", "4c", 0, 0.9244, 0.25]], "relaxed_in": "r²SCAN", "starting_structure": "a calculated one from the Open Quantum Materials Database"}, "values": {"electron_frohlich_coupling": 0.994, "electron_polaron_binding_meV": 27, "electron_polaron_mass_m_e": 0.74, "hole_frohlich_coupling": 0.83, "hole_polaron_binding_meV": 22, "hole_polaron_mass_m_e": 0.5, "mean_longitudinal_polar_phonon_meV": 27}, "ground_state": {"method": "r²SCAN", "program": "dft", "energy_above_hull_meV_per_atom": 53, "magnetic_order": "none"}, "notes_on_the_results": {"notes": ["ε∞ is 10.16 and ε₀ is 22.6, and 1/ε∞ − 1/ε₀, as a mean over directions, is 0.0541. The longitudinal polar modes that screen most lie between 22 and 31 meV.", "Electrons, at the zone-boundary point k = (0, 1, 0): the conductivity mass is 0.62, and α uses ⟨√m⟩² = 0.64. Summed over the polar modes, α is 0.99, and with a mean phonon of 26 meV the length √(ħ/2mω) is 15.0 Å. The polaron is bound by 26.7 meV, and its mass is 0.74.", "Holes, at Γ: the conductivity mass is 0.42, and α uses ⟨√m⟩² = 0.44, over 2 bands. Summed over the polar modes, α is 0.83, and with a mean phonon of 26 meV the length √(ħ/2mω) is 18.0 Å. The polaron is bound by 22.2 meV, and its mass is 0.50. With the band's anisotropy, the coupling adds to the polaron's mass, to first order, as α = 1.01 would in a round band. By direction and band, the masses run from about 0.15 to 1.5 or more, so one mass stands for them only roughly.", "Each band within 0.12 eV of an edge is calculated out to 0.4 Å⁻¹ from it, and interpolated smoothly between the calculated directions. The conductivity mass is from the carriers' mean squared speed in those bands, by Boltzmann's weights. Their kT is set to two fifths of the phonons' energy, so that a parabolic band's current would be carried at that energy.", "For the coupling and the range of masses, a band is taken as a parabola in each direction, which understates α and the polaron's mass where it flattens further out. Where it doesn't reach the phonons' energy, the parabola is fitted where it comes nearest to that, and is rough. In the coupling, a split-off band counts by its Boltzmann factor at 300 K, or is left out if it's over 0.04 eV away and flat in some direction. A polaron's mass is the conductivity mass times the factor that Feynman's whole solution gives for the ellipsoid that best fits its band.", "With so narrow a calculated gap, ε∞ and a light band's mass can be far off, and the polarons' values with them."]}, "run_times": {"this_property": ["r²SCAN DFPT Γ-point phonons, permittivity and Born charges with their ground state (12 atoms, 96 k-points, 324-point k-mesh for the density and further k-points of its own for the field's response): 6.3 min on 16 vCPUs (Intel Xeon).", "r²SCAN single point with band energies, 2 runs (12 atoms, 96 k-points, bands at 56 k-points): 10 to 16 s each on 16 vCPUs (Intel Xeon).", "Together these used 1.8 vCPU-hours."]}}